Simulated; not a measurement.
{"formula": "Na3PS3", "space_group": "P2_13", "property": "refractive index and optical absorption", "method": {"name": "r²SCAN by independent particles, moved to HSE06's gap, without excitons, local fields, phonons or spin–orbit coupling", "program": "dft", "known_error": "In our tests on 54 crystals with direct gaps over 1.2 eV, it missed the refractive index measured below the gap by 3% on average, while Abbe numbers were about a quarter too high, and absorption near the edge was often only half the measured."}, "notes": ["The onsets share the error of HSE06's gap. In our tests on 150 semiconductors to which it gave 1 to 4 eV, HSE06 missed the measured gap by 0.3 eV on average, and was up to about 1 eV too narrow in ionic ones.", "Coordinates of k are in the reciprocal axes of the conventional cell.", "The remaining notes are on the crystal's structure and ground state.", "The gap in r²SCAN is typically 20 to 30% too narrow, by our tests."], "values": {"refractive_index_at_long_wavelengths": 2.06, "electronic_permittivity": 4.24, "refractive_index_at_589_nm": 2.15, "abbe_number": 15, "onset_of_direct_absorption_at_1_per_μm_eV": 3.59, "onset_above_band_gap_eV": 0.15, "onset_of_direct_absorption_at_10_per_μm_eV": 3.6, "direct_absorption_at_589_nm_per_μm": 0, "efficiency_of_an_ideal_solar_cell_0.5_μm_thick_by_direct_absorption_percent": 0.9}, "structure": {"cell": {"a": 8.481}, "sites": [["Na", "4a", 0.0834, 0.0834, 0.0834], ["Na", "4a", 0.311, 0.311, 0.311], ["Na", "4a", 0.8152, 0.8152, 0.8152], ["P", "4a", 0.5232, 0.5232, 0.5232], ["S", "12b", 0.0039, 0.2155, 0.3994]], "relaxed_in": "r²SCAN", "starting_structure": "a guess, made by putting other elements into another crystal's structure, and relaxing or resizing it with learned potentials"}, "ground_state": {"method": "r²SCAN", "program": "dft", "energy_above_hull_meV_per_atom": 26, "magnetic_order": "none"}, "notes_on_the_results": {"notes": ["Every transition is moved up by 0.61 eV, which makes the least direct gap 3.59 eV, as in HSE06. The band gap in HSE06 is 3.44 eV, and without phonons nothing is absorbed between the two.", "The transition across r²SCAN's least direct gap, at a point near k = (0.28, 0.25, 0.27), is weak: its Kane energy 2|p|²/m is 0.22 eV, as a mean over polarisations. That is summed over the 2 transitions within about 0.03 eV of the lowest. The first transition at that point whose mean Kane energy is 1 eV or more lies 0.88 eV higher. But absorption is strong just above that gap, so the transition across the least direct gap doesn't describe the edge.", "Up to 11 eV, the mean ε₂, smoothed by 0.1 eV, has peaks of 2.0 at 3.8 eV, 4.0 at 4.7 eV and 8.3 at 8.5 eV."]}, "run_times": {"this_property": ["HSE06 single point with band energies (28 atoms, 3×3×3 k-mesh, bands at 6 k-points): 87 s on 16 vCPUs (Intel Xeon).", "r²SCAN single point with independent-particle optics (28 atoms, 32 k-points, 215 bands, k·p interpolation between the k-points): 78 s on 4 vCPUs (Intel Xeon).", "r²SCAN single point with independent-particle optics (28 atoms, 32 k-points, 1 k-point for the optics, 53 empty bands): 39 s on 4 vCPUs (Intel Xeon).", "Together these used 31 vCPU-minutes."]}}